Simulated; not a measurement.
{"formula": "Pb2IF3", "space_group": "Cmcm", "property": "orbital make-up of the electronic states", "method": {"name": "r²SCAN, with Löwdin's projections of the states", "program": "our DFT code", "known_error": "In our tests on 61 crystals, our DFT code and VASP agreed within 0.05 eV on a centre and 1 point on a share nine times in ten, but another choice of orbitals often changes a share by 10 to 60% of itself, and typically moves a centre by 0.1 eV, or by 0.3 for an early metal's d and 0.7 for a metal's p."}, "notes": ["Our DFT code projects the states on free atoms' orbitals, made orthogonal by Löwdin's method, and our own script averages over energy, so counts and shares are approximate.", "A shell's centre is the mean energy of the middle 80% of its filled states, over all its element's atoms, and its marks are the means around their 10% and 90% points. Its count includes its share of the bonds, so a formally empty shell has one too.", "What a shell has below the lowest energy that is counted, as in the 2s bands of N, O and F, is left out, so its count can be short.", "Energies are from the valence-band top, and states are counted down to −12 eV, or −17 for Pb 6s. A shell may have gaps between its marks, so its centre is a mean and needn't be a level. Weight in a distant band can pull a mark far out, and the centre too.", "The shares of the highest filled and the lowest empty state are means over any states that are degenerate with them. Those within 0.3 eV can differ, since a flatter band nearby can outweigh that state.", "The rest of the states lies in shells that aren't named, such as most elements' outer s, or in no orbital, as between the atoms.", "These states are calculated without spin–orbit coupling, which would split I 5p and Pb 6p.", "The remaining notes are on the crystal's structure and ground state.", "Without spin–orbit coupling, the gap in r²SCAN of a halide of Tl or Pb is typically about 10% too narrow.", "With spin–orbit coupling a gap in r²SCAN is usually too narrow, so it needn't be nearer the real one than the gap without."], "structure": {"cell": {"a": 4.41, "b": 14.537, "c": 9.222}, "sites": [["Pb", "8f", 0, 0.1403, 0.0316], ["I", "4c", 0, 0.4916, 0.25], ["F", "4c", 0, 0.2054, 0.25], ["F", "8f", 0, 0.2937, 0.5382]], "relaxed_in": "r²SCAN", "starting_structure": "a calculated one from the Alexandria database"}, "values": {"filled_shells": {"Pb 6s": {"electrons_per_atom": 1.9, "centre_eV": -5.74, "lower_mark_eV": -8.0, "upper_mark_eV": -1.5}, "Pb 6p": {"electrons_per_atom": 0.9, "centre_eV": -3.41, "lower_mark_eV": -6.5, "upper_mark_eV": -0.9}, "I 5p": {"electrons_per_atom": 5.4, "centre_eV": -0.57, "lower_mark_eV": -1.8, "upper_mark_eV": -0.2}, "F 2p": {"electrons_per_atom": 5.6, "centre_eV": -3.7, "lower_mark_eV": -5.8, "upper_mark_eV": -2.5}}, "shares_within_0.3_eV_of_the_valence_band_top_percent": {"I 5p": 87, "Pb 6s": 6, "F 2p": 4, "Pb 6p": 2, "the rest": 1}, "shares_within_0.3_eV_of_the_conduction_band_bottom_percent": {"Pb 6p": 79, "F 2p": 6, "I 5p": 2, "the rest": 13}, "shares_of_the_highest_filled_state_percent": {"I 5p": 99}, "shares_of_the_lowest_empty_state_percent": {"Pb 6p": 76, "F 2p": 6, "Pb 6s": 1, "the rest": 17}}, "ground_state": {"method": "r²SCAN", "program": "our DFT code", "energy_above_hull_meV_per_atom": 40, "magnetic_order": "none"}, "run_times": {"this_property": ["Our DFT code, r²SCAN single point with density of states (12 atoms, 108 k-points, 1,014-point k-mesh for the density of states): 33 s on 16 vCPUs (Intel Xeon)."]}}